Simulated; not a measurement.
{"formula": "Mg2CrPd5", "space_group": "Pbam", "property": "relaxed structure and formation energy", "method": {"name": "r²SCAN", "program": "dft", "known_error": "On magnetic metals in our tests, it missed measured formation enthalpies by 0.08 eV per atom and volumes by 2% on average. Its competing phases and elements may have used any of our builds. Put on one zero, their energies agreed within 0.13 meV per atom in nine of ten, but about one magnetic run in fifty ended in another state."}, "notes": ["A learned potential took the relaxation's first steps, and DFT finished it. No distortion of lower symmetry was looked for, except any that an order of spins or orbitals brings, so the crystal may be unstable against one.", "The hull is built from a list of measured and predicted phases of these elements, in the same method. Most of those were relaxed by a learned potential and then loosely by DFT, which in a few left the potential's cell as it was.", "In our tests the cohesive energies of 22 transition metals missed by 0.4 eV per atom on average, and a compound carries its elements' errors in proportion.", "The states at the Fermi level are averaged over about 0.1 eV.", "A label such as Pd1 counts that element's sites, in the structure's order.", "Our list of phases has no other structure of this formula, so none was compared.", "r²SCAN puts the magnetic metals Cr, Fe and Co too low in energy beside many of their compounds, so one that has been made can seem unstable, most of all where that element is among its competing phases. In our tests, the formation energies of CoSb, Co₂P, Zr₂Co, HfCo₂, FeGe, FeSi and Cr₃Si lay about 0.1 to 0.2 eV per atom above measured ones, but those of Pt's alloys with Cr or Fe (CrPt₃, FePt, FePt₃ and Fe₃Pt) lay about as far below.", "r²SCAN can give a metal moments that are too large, or that the real one lacks, and can choose the wrong order."], "structure": {"cell": {"a": 5.452, "b": 10.738, "c": 4.161}, "sites": [["Mg", "4g", 0.1834, 0.3634, 0], ["Cr", "2b", 0, 0, 0.5], ["Pd", "2d", 0, 0.5, 0.5], ["Pd", "4g", 0.1918, 0.1117, 0], ["Pd", "4h", 0.0756, 0.7565, 0.5]], "relaxed_in": "r²SCAN", "before_relaxation": {"source": "a calculated one from the Alexandria database", "space_group": "Pbam", "cell": {"a": 5.5, "b": 10.8, "c": 4.194}, "sites": [["Mg", "4g", 0.1799, 0.3625, 0], ["Cr", "2b", 0, 0, 0.5], ["Pd", "2d", 0, 0.5, 0.5], ["Pd", "4g", 0.1881, 0.1099, 0], ["Pd", "4h", 0.0798, 0.7574, 0.5]]}}, "values": {"formation_energy_eV_per_atom": -0.447, "energy_above_hull_meV_per_atom": 31, "cohesive_energy_eV_per_atom": 3.87, "band_gap_eV": 0.0, "states_at_fermi_level_per_eV_per_atom": 0.55, "unenhanced_sommerfeld_coefficient_mJ_per_K2_per_mol_of_atoms": 1.29, "density_g_per_cm3": 8.63, "volume_Å3_per_atom": 15.22, "magnetic_order": "antiferromagnetic", "kind_of_order_is_decided_in_this_method": true, "net_moment_μB_per_formula_unit": 0.0, "dimensions_of_bonding": 3, "is_polar": false, "nearest_neighbours_Å": {"Cr–Pd": 2.62, "Mg–Pd": 2.69}, "neighbours": {"Mg": "10 Pd at 2.69 to 2.83 Å and 2 Cr at 3.08 Å [cuboctahedron]", "Cr": "8 Pd (4 at 2.62, 2 at 2.65 and 2 at 2.73 Å) and 4 Mg at 3.08 Å [distorted cuboctahedron]", "Pd1": "2 Cr at 2.73 Å, 4 Mg at 2.73 Å and 6 Pd (2 at 2.79 and 4 at 2.93 Å) [cuboctahedron]", "Pd2": "2 Cr at 2.62 Å, 4 Mg at 2.69 to 2.78 Å and 6 Pd (2 at 2.89, 2 at 2.91 and 2 at 2.93 Å)", "Pd3": "1 Cr at 2.65 Å, 4 Mg (2 at 2.72 and 2 at 2.83 Å) and 7 Pd at 2.73 to 2.91 Å [cuboctahedron]"}, "shortest_distances_of_other_pairs_Å": {"Mg–Mg": 3.55}, "lowest_mixture_of_other_formulas": [{"formula": "MgPd2", "space_group": "Pnma", "share_of_atoms": 0.75, "formation_energy_eV_per_atom": -0.587, "structure_is_from": "the Materials Project"}, {"formula": "CrPd", "space_group": "P4/mmm", "share_of_atoms": 0.25, "formation_energy_eV_per_atom": -0.149, "structure_is_by_analogy": true}], "energy_above_that_mixture_meV_per_atom": 31}, "notes_on_the_results": {"notes": ["The formation energy is relative to hcp Mg, antiferromagnetic bcc Cr and fcc Pd (ferromagnetic in r²SCAN, unlike the real metal; the moments lower that metal by about 10 meV per Pd atom)."]}, "run_times": {"relaxation_and_ground_state": ["The learned potential PET-OMat, first guess at the structure, which DFT may not use (16 atoms): 9 s on 4 vCPUs (AMD EPYC).", "r²SCAN single point (16 atoms, 48 k-points, spin-polarised): 32 s on 4 vCPUs (Intel Xeon).", "r²SCAN single point, 16 runs (spin-polarised): from 19 s (16 atoms, 180 k-points, light settings) to 3.3 min (32 atoms, 192 k-points) on 16 vCPUs, summing to 15 min.", "r²SCAN relaxation, 5 runs (spin-polarised): from 65 s (16 atoms, 168 k-points, 7 steps) to 4.2 min (32 atoms, 192 k-points, 4 steps) on 16 vCPUs (Intel Xeon), summing to 11 min.", "r²SCAN single point with band energies (32 atoms, 192 k-points, bands at 100 k-points, spin-polarised): 6.4 min on 16 vCPUs (Intel Xeon).", "Together these used 8.8 vCPU-hours."]}}